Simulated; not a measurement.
{"formula": "PrSbO4", "space_group": "P2_1/c", "property": "orbital make-up of the electronic states", "method": {"name": "r²SCAN, with Löwdin's projections of the states", "program": "our DFT code", "known_error": "In our tests on 61 crystals, our DFT code and VASP agreed within 0.05 eV on a centre and 1 point on a share nine times in ten, but another choice of orbitals often changes a share by 10 to 60% of itself, and typically moves a centre by 0.1 eV, or by 0.3 for an early metal's d and 0.7 for a metal's p."}, "notes": ["Our DFT code projects the states on free atoms' orbitals, made orthogonal by Löwdin's method, and our own script averages over energy, so counts and shares are approximate.", "A shell's centre is the mean energy of the middle 80% of its filled states, over all its element's atoms, and its marks are the means around their 10% and 90% points. Its count includes its share of the bonds, so a formally empty shell has one too.", "What a shell has below the lowest energy that is counted, as in the 2s bands of N, O and F, is left out, so its count can be short.", "Energies are from the valence-band top, and states are counted down to −12 eV, or −17 for Sb 5s. A shell may have gaps between its marks, so its centre is a mean and needn't be a level. Weight in a distant band can pull a mark far out, and the centre too.", "The shares of the highest filled and the lowest empty state are means over any states that are degenerate with them. Those within 0.3 eV can differ, since a flatter band nearby can outweigh that state.", "The d shell of Pr is wide enough to take in part of the neighbours' states, so its weight in the filled states can be too high.", "These states are calculated without spin–orbit coupling, which would split Sb 5p.", "The remaining notes are on the crystal's structure and ground state.", "Pr is calculated as trivalent, with its 4f electrons held in the core, so their moment and levels are left out. Its PAW file is pslibrary's, regenerated with an added f projector that was set by agreement with VASP.", "Pr's filled 4f level can really lie above the anions' bands, and narrow the gap greatly.", "The gap in r²SCAN is usually too narrow, unless a real 4f level lies inside it.", "The ground state's values with spin–orbit coupling are our DFT code's without it, plus the changes that VASP finds in r²SCAN, since our DFT code can't add it with our PAW files that hold 4f electrons in the core."], "caution": "Some of these results are doubtful; see the notes after them.", "structure": {"cell": {"a": 5.361, "b": 5.067, "c": 13.429, "beta": 108.49}, "sites": [["Pr", "4e", 0.152, 0.1868, 0.1629], ["Sb", "4e", 0.4158, 0.2479, 0.4296], ["O", "4e", 0.0804, 0.1246, 0.3338], ["O", "4e", 0.2544, 0.5633, 0.476], ["O", "4e", 0.3655, 0.0728, 0.558], ["O", "4e", 0.4838, 0.0995, 0.8097]], "relaxed_in": "r²SCAN", "starting_structure": "a calculated one from the Materials Project"}, "values": {"filled_shells": {"Pr 5d": {"electrons_per_atom": 1.1, "centre_eV": -2.11, "lower_mark_eV": -4.6, "upper_mark_eV": -0.7}, "Sb 5s": {"electrons_per_atom": 0.7, "centre_eV": -7.46, "lower_mark_eV": -10.0, "upper_mark_eV": -6.1}, "Sb 5p": {"electrons_per_atom": 1.1, "centre_eV": -4.13, "lower_mark_eV": -5.1, "upper_mark_eV": -2.4}, "O 2p": {"electrons_per_atom": 5.0, "centre_eV": -1.82, "lower_mark_eV": -4.9, "upper_mark_eV": -0.4}}, "shares_within_0.3_eV_of_the_valence_band_top_percent": {"O 2p": 96, "Pr 5d": 2, "the rest": 2}, "shares_within_0.3_eV_of_the_conduction_band_bottom_percent": {"Sb 5s": 26, "O 2p": 24, "Pr 5d": 3, "the rest": 47}, "shares_of_the_highest_filled_state_percent": {"O 2p": 97, "Pr 5d": 1, "the rest": 2}, "shares_of_the_lowest_empty_state_percent": {"Sb 5s": 25, "O 2p": 21, "Pr 5d": 2, "the rest": 52}}, "ground_state": {"method": "r²SCAN", "program": "our DFT code", "energy_above_hull_meV_per_atom": 8, "magnetic_order_without_4f_moments": "none"}, "notes_on_the_results": {"notes": ["The rest of the states lies in shells that aren't named, such as most elements' outer s, or in no orbital, as between the atoms. At the conduction-band bottom it is so large that the named shells are a poor description. Most metals' empty p shells aren't projected on, so their neighbours' counts and shares take in part of that weight.", "The remaining notes are on the crystal's structure and ground state.", "The crystal lies 8 meV per atom above another structure of this formula, one from the Materials Project in space group P2_1/c too but with its atoms arranged differently."]}, "run_times": {"this_property": ["Our DFT code, r²SCAN single point with density of states (24 atoms, 75 k-points, 605-point k-mesh for the density of states): 51 s on 16 vCPUs (AMD EPYC)."]}}